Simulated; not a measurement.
{"formula": "BaCaMgAsP", "space_group": "Cmc2_1", "property": "band gap under pressure", "method": {"name": "r²SCAN+rVV10, from cells of slightly less and more volume with the shape and atoms relaxed, at 0 K", "program": "dft", "known_error": "In our tests of r²SCAN on nine mostly stiff crystals without moments, the gap's dE/d ln V was on average 1.0 eV from the measured one and its dE/dP 7 meV per GPa, though a soft crystal's error per GPa can be many times that."}, "caution": "The crystal's structure or ground state is in some doubt; see the notes after the results.", "structure": {"cell": {"a": 4.394, "b": 17.381, "c": 7.118}, "sites": [["Ba", "4a", 0, 0.2018, 0], ["Ca", "4a", 0, 0.0287, 0.309], ["Mg", "4a", 0, 0.4066, 0.1412], ["As", "4a", 0, 0.4443, 0.5171], ["P", "4a", 0, 0.1613, 0.5511]], "relaxed_in": "r²SCAN+rVV10", "starting_structure": "a calculated one from the Open Quantum Materials Database"}, "values": {"gap_slope_with_pressure_meV_per_GPa": -71.0, "gap_slope_with_log_volume_eV": 3.11, "least_direct_gap_slope_with_log_volume_eV": 2.75, "hydrostatic_bulk_modulus_GPa": 43.8}, "ground_state": {"method": "r²SCAN+rVV10", "program": "dft", "energy_above_hull_meV_per_atom": 4, "band_gap_eV": 1.03, "magnetic_order": "none"}, "notes_on_the_results": {"notes": ["With 2% less and more volume (steps of 0.02 in ln V), and the shape and atoms relaxed, the pressure changes by +0.91 and −0.84 GPa, which is a bulk modulus of 43.8 GPa. Each 1% of volume changes a by 0.20%, b by 0.19% and c by 0.61%.", "The r²SCAN+rVV10 gap changes by −64 meV when squeezed and by +61 meV when stretched, so dE/d ln V is 3.11 eV and dE/dP is −71.0 meV per GPa.", "The least direct gap changes by −57 meV when squeezed and by +53 meV when stretched, so its dE/d ln V is 2.75 eV and its dE/dP is −62.7 meV per GPa.", "The remaining notes are on the crystal's structure and ground state.", "At its size, the gap in r²SCAN+rVV10 is typically 20 to 40% too narrow, by our tests, and can be under half the real one."]}, "run_times": {"this_property": ["r²SCAN+rVV10 relaxation in a fixed cell, 6 runs (10 atoms, 162 k-points): from 15 s (2 steps) to 29 s (5 steps) on 16 vCPUs (AMD EPYC), summing to 2.0 min.", "r²SCAN+rVV10 single point with band energies, 3 runs (10 atoms, 40 k-points): from 18 s (bands at 27 k-points) to 20 s (bands at 35 k-points) on 4 vCPUs (AMD EPYC), summing to 58 s.", "Together these used 36 vCPU-minutes."]}}